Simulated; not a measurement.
{"formula": "CaTi2SnO6", "space_group": "Amm2", "property": "piezoelectric response", "method": {"name": "r²SCAN, from the Berry phases and stresses of strained cells, the Born charges and the vibrations at Γ, at 0 K", "program": "dft", "known_error": "In our tests of r²SCAN on three crystals like wurtzite, d₃₃ was 2 to 20% from the measured one, and a soft crystal's coefficients, or those whose electrons' and atoms' parts largely cancel, can be much further off."}, "notes": ["The coefficients are the independent ones of one domain, in Voigt's notation, with x along a and y in the plane of a and b. e is for a held strain, and d for a free crystal. Both change sign in the inverted crystal.", "The values leave out spin–orbit coupling.", "The remaining notes are on the crystal's structure and ground state.", "The gap in r²SCAN is typically 20 to 30% too narrow, by our tests."], "values": {"largest_longitudinal_e_C_per_m2": 1.79, "largest_longitudinal_d_pC_per_N": 21.9, "largest_shear_d_pC_per_N": 32.5, "size_of_hydrostatic_d_pC_per_N": 17.2, "largest_longitudinal_g_mV_m_per_N": 160, "largest_thickness_coupling_k2_percent": 20.1, "largest_shear_thickness_coupling_k2_percent": 18.2, "largest_clamped_film_e31f_C_per_m2": 0.73, "largest_harvesting_figure_GPa": 3.3, "e_C_per_m2": {"e15": -1.17, "e24": -1.39, "e31": -0.69, "e32": -0.74, "e33": -1.51}, "d_pC_per_N": {"d15": -21.5, "d24": -32.5, "d31": 4.6, "d32": 0.1, "d33": -21.9}, "elastic_constants_GPa": {"C11": 208, "C12": 101, "C13": 75.7, "C22": 226, "C23": 56.3, "C33": 85.2, "C44": 42.6, "C55": 54.7, "C66": 100}}, "structure": {"cell": {"a": 3.711, "b": 7.502, "c": 9.218}, "sites": [["Ca", "2a", 0, 0, 0], ["Ti", "4e", 0.5, 0.2485, 0.281], ["Sn", "2a", 0, 0, 0.4975], ["O", "2b", 0.5, 0, 0.366], ["O", "2b", 0.5, 0, 0.8191], ["O", "4d", 0, 0.2383, 0.3482], ["O", "4e", 0.5, 0.1964, 0.0974]], "relaxed_in": "r²SCAN", "starting_structure": "a calculated one, made by putting other elements into a structure from the Materials Project or the Crystallography Open Database and relaxing it with the learned potential PET-OMat"}, "ground_state": {"method": "r²SCAN", "program": "dft", "energy_above_hull_meV_per_atom": 39, "magnetic_order": "none"}, "notes_on_the_results": {"notes": ["The longitudinal e is largest in size along (x, y, z) = (0.00, 0.64, 0.77), at −1.79 C/m². Of that, +0.14 comes from the electrons with the atoms held, and −1.93 from the atoms' shifts.", "A plate's most nearly longitudinal thickness vibration has a coupling k² of up to 20.1%, with the plate's normal along c. Along it, the static permittivity with the cell held is 12.1, and the stiffness against stretching is 85 GPa. A shear thickness vibration's k² is up to 18.2%, with the normal along b. Its motion is along (x, y, z) = (0.00, 0.00, 1.00), with an e of 1.39 C/m² in size and a stiffness at zero field of 42.6 GPa. The static permittivity along that normal is 22.9.", "In a film that its substrate holds in the plane, the transverse coefficient e₃₁,f, which is the charge on its faces for a stretch in the plane, is up to 0.73 C/m² in size, with the film's normal along (x, y, z) = (0.00, 0.59, 0.81). With that normal, e₃₁,f is +0.73 C/m² for a stretch along (x, y, z) = (1.00, 0.00, 0.00), against +0.60 for one across that. Of the +0.73, −0.58 comes from the electrons with the atoms held, and +1.31 from the atoms' shifts. The harvesting figure e₃₁,f²/ε is up to 3.3 GPa, with the normal along (x, y, z) = (0.00, 0.39, 0.92), where e₃₁,f is 0.70 C/m² in size and the film's relative permittivity is 16.9.", "In size, the largest longitudinal d is 21.9 pC/N, along c. The largest voltage coefficient g of a plate with electrodes on its faces, which is d over the free crystal's permittivity, both along its normal, is 160 mV m/N, along c. The largest shear coefficient of any cut is 32.5 pC/N in size, with the field along b, and the shear in a plane that contains the field. The hydrostatic coefficient, which is the polarisation that an equal pressure on all sides gives, is 17.2 pC/N in size. For a field along the polar axis, in whichever sense gives the larger result, the least of the three principal strain coefficients is −4.6 pC/N."]}, "run_times": {"this_property": ["r²SCAN DFPT Γ-point phonons, permittivity and Born charges with their ground state (10 atoms, 120 k-points, further k-points of its own for the field's response): 27 s on 16 vCPUs (AMD EPYC).", "r²SCAN single point with Berry-phase polarisation, 7 runs (10 atoms, 324 k-points): 19 to 28 s each on 4 vCPUs (AMD EPYC), summing to 3.0 min.", "Together these used 19 vCPU-minutes."]}}